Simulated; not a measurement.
{"material": "amorphous Hf₀.₈Al₀.₂O₁.₉ on Si", "family": "amorphous insulators on silicon, germanium and other cubic channels", "design": {"channel": "Si", "host": "Hf", "guest": "Al", "share": 0.2, "nitrogen": 0}, "what": "one periodic stack of amorphous Hf₀.₈Al₀.₂O₁.₉ and Si(001), with two interfaces", "formula": "Al8Hf32O92Si88", "method": "A stack is periodic, with two abrupt interfaces on Si(001), and has no native oxide, interlayer, hydrogen or fixed charge. The insulator has just enough extra anions to take the electrons of the faces' cut bonds. The insulator was melted and quenched between the faces by the learned potential PET-MAD, with every mass set to 25 u, under restraints that keep the channel whole, its back bonds free of anions, the anions apart and the film unpolarised. Then r²SCAN relaxed it for up to about eight steps at one k-point, with the channel's inner planes held, and lined up the two sides by the potentials at their atoms. The insulator's edges are medians over 6 cells of the glass alone, which PET-MAD quenched and r²SCAN relaxed. They are from PBE0 with 1/ε∞ of exact exchange, in one snapshot of PET-MAD's zero-point and 300 K vibrations. The channel's edges are HSE06's at r²SCAN's lattice, with the valence edge raised as spin–orbit coupling raises r²SCAN's. The code is our DFT code, but for the channel's lattice and spin–orbit shift and the glass's ε∞, which are VASP's.", "check_against_measurements": {"summary": "This method failed its check, against internal photoemission from one group on 12 channels and photoemission from seven groups on silicon. Between channels, a change in the insulator's conduction edge over the channel's valence edge was 0.68 eV off (root mean square), where 0.5 was allowed and predicting no change gives 0.70. A change of insulator was 0.69 eV off for electrons, against 0.64, and 0.87 for holes, against 0.92. Without silica, both were about twice as far off as predicting no change. Against internal photoemission, the conduction edges of insulators other than silica lay 0.5 eV too low on silicon, on average, and 0.5 eV too high on germanium. Barriers for holes were 0.7 eV too high on average, and Al₂O₃'s and HfO₂'s on silicon 0.9 to 2.3 eV too high. Nine of the alloy channels weren't compared, SiGe among them. The channel's gap, which the barrier for electrons subtracts, is unchecked, as are the density, the permittivity and the bonds.", "properties": {}}, "caveats": ["The potential feels no long-range field, and it sets where the ions near the interface end up, and so the interface's dipole. Melting eight pairs again in r²SCAN moved their mean barriers by up to 0.7 eV, and the standard errors leave that out.", "A stack has a gap if r²SCAN gives it over 0.3 eV at its one k-point. The others are averaged in, and the mean is unsound if they are the majority.", "By our own rule, a cell is partly crystallised if its cations' strongest Bragg peak is over half a perfect crystal's. Glassy ones have 0.15 to 0.4 of it, and some lie between.", "The hybrid's gaps of these glasses can miss those of real films by about 2 eV either way. Silica's is 9.9 eV against a measured 8.9 (Afanas'ev and Stesmans, 2000)."], "against_photoemission": "This very pair wasn't compared. In the check's HfO₂ on Si, the insulator's conduction edge over the channel's valence edge is 0.65 eV below the median of 3 series of measurements (whose values span 0.1 eV), and the barrier for holes is 1.12 eV above the median of 6 series of measurements (whose values span 0.6 eV). In the check's Hf₀.₉Si₀.₁O₂ on Si, the insulator's conduction edge over the channel's valence edge is 0.25 eV below one group's measured value, and the barrier for holes is 0.63 eV above one group's measured value. This design may miss by another amount.", "this_stack": {"electron_barrier_ev": 1.33, "hole_barrier_ev": 3.943, "r2scan_gap_at_one_k_point_ev": 1.301}, "mean_of_all_stacks": {"electron_barrier_ev": 1.448, "hole_barrier_ev": 3.825, "percent_with_a_gap": 100.0}, "partly_crystallised": false, "strongest_bragg_peak_of_the_cations": 0.227, "mean_atom_of_the_channel_faces": {"bonds_to_insulator_anions": 2.0, "bonds_to_insulator_cations": 0.0, "bonds_along_the_face": 0.0, "share_with_under_four_bonds": 0.0}, "largest_force_left_ev_angstrom": 0.133, "quench_ps": 13.8, "structure_from_learned_potential": {"lattice_angstrom": [[10.88, 0.0, 0.0], [0.0, 10.88, 0.0], [0.0, 0.0, 30.925]], "sites_fractional": [["Si", 0.0118, 0.0224, 0.4393], ["Si", 0.2308, 0.2145, 0.4338], ["Si", 0.023, 0.5185, 0.4438], ["Si", 0.213, 0.746, 0.4411], ["Si", 0.515, 0.0213, 0.4312], ["Si", 0.7122, 0.2381, 0.446], ["Si", 0.5195, 0.5356, 0.4412], ["Si", 0.7199, 0.7484, 0.4485], ["Si", 0.1247, 0.3751, 0.3979], ["Si", 0.3731, 0.1232, 0.388], ["Si", 0.1127, 0.8796, 0.3936], ["Si", 0.3723, 0.6404, 0.3997], ["Si", 0.6216, 0.3843, 0.3984], ["Si", 0.8664, 0.1366, 0.4008], ["Si", 0.6283, 0.8742, 0.395], ["Si", 0.8696, 0.6298, 0.4038], ["Si", 0.9972, 0.2516, 0.3537], ["Si", 0.2455, 0.9942, 0.3493], ["Si", 0.9915, 0.7459, 0.3531], ["Si", 0.2536, 0.5027, 0.3544], ["Si", 0.5027, 0.2575, 0.3511], ["Si", 0.7543, 0.0036, 0.3532], ["Si", 0.4988, 0.7523, 0.3521], ["Si", 0.7532, 0.5031, 0.3547], ["Si", 0.125, 0.125, 0.3078], ["Si", 0.375, 0.375, 0.3078], ["Si", 0.125, 0.625, 0.3078], ["Si", 0.375, 0.875, 0.3078], ["Si", 0.625, 0.125, 0.3078], ["Si", 0.875, 0.375, 0.3078], ["Si", 0.625, 0.625, 0.3078], ["Si", 0.875, 0.875, 0.3078], ["Si", 0.0, 0.0, 0.2639], ["Si", 0.25, 0.25, 0.2639], ["Si", 0.0, 0.5, 0.2639], ["Si", 0.25, 0.75, 0.2639], ["Si", 0.5, 0.0, 0.2639], ["Si", 0.75, 0.25, 0.2639], ["Si", 0.5, 0.5, 0.2639], ["Si", 0.75, 0.75, 0.2639], ["Si", 0.125, 0.375, 0.2199], ["Si", 0.375, 0.125, 0.2199], ["Si", 0.125, 0.875, 0.2199], ["Si", 0.375, 0.625, 0.2199], ["Si", 0.625, 0.375, 0.2199], ["Si", 0.875, 0.125, 0.2199], ["Si", 0.625, 0.875, 0.2199], ["Si", 0.875, 0.625, 0.2199], ["Si", 0.0, 0.25, 0.1759], ["Si", 0.25, 0.0, 0.1759], ["Si", 0.0, 0.75, 0.1759], ["Si", 0.25, 0.5, 0.1759], ["Si", 0.5, 0.25, 0.1759], ["Si", 0.75, 0.0, 0.1759], ["Si", 0.5, 0.75, 0.1759], ["Si", 0.75, 0.5, 0.1759], ["Si", 0.125, 0.125, 0.1319], ["Si", 0.375, 0.375, 0.1319], ["Si", 0.125, 0.625, 0.1319], ["Si", 0.375, 0.875, 0.1319], ["Si", 0.625, 0.125, 0.1319], ["Si", 0.875, 0.375, 0.1319], ["Si", 0.625, 0.625, 0.1319], ["Si", 0.875, 0.875, 0.1319], ["Si", 0.0081, 0.9949, 0.0871], ["Si", 0.253, 0.2436, 0.0869], ["Si", 0.0055, 0.4986, 0.0858], ["Si", 0.2553, 0.74, 0.0879], ["Si", 0.5114, 0.9924, 0.0879], ["Si", 0.755, 0.2427, 0.0879], ["Si", 0.5057, 0.4969, 0.0881], ["Si", 0.757, 0.7423, 0.0859], ["Si", 0.1307, 0.37, 0.0416], ["Si", 0.3874, 0.1164, 0.0452], ["Si", 0.1334, 0.8621, 0.0436], ["Si", 0.3784, 0.6133, 0.0425], ["Si", 0.6333, 0.3713, 0.0452], ["Si", 0.8827, 0.1192, 0.043], ["Si", 0.6375, 0.8692, 0.0411], ["Si", 0.8842, 0.6209, 0.0385], ["Si", 0.9879, 0.2616, 0.9985], ["Si", 0.2939, 0.9575, 0.0054], ["Si", 0.9933, 0.7674, 0.9935], ["Si", 0.278, 0.4664, 0.9961], ["Si", 0.491, 0.264, 0.0026], ["Si", 0.7846, 0.9768, 0.9964], ["Si", 0.4948, 0.7508, 0.0008], ["Si", 0.7788, 0.4653, 0.9986], ["O", 0.4452, 0.0117, 0.5722], ["Hf", 0.0055, 0.7095, 0.6032], ["Hf", 0.6605, 0.2706, 0.5551], ["O", 0.2059, 0.8136, 0.4884], ["Hf", 0.815, 0.9302, 0.5416], ["Hf", 0.6396, 0.5607, 0.9001], ["O", 0.2572, 0.3982, 0.5404], ["O", 0.201, 0.929, 0.6785], ["O", 0.4631, 0.1751, 0.721], ["Al", 0.1192, 0.7543, 0.898], ["Hf", 0.1076, 0.3794, 0.7359], ["O", 0.0601, 0.3498, 0.6155], ["O", 0.5365, 0.7016, 0.9523], ["O", 0.4395, 0.9763, 0.4744], ["O", 0.834, 0.3852, 0.7967], ["O", 0.4372, 0.2695, 0.8198], ["O", 0.995, 0.111, 0.6733], ["O", 0.6213, 0.637, 0.4581], ["O", 0.1196, 0.9125, 0.8863], ["Hf", 0.1821, 0.9875, 0.8278], ["Hf", 0.7766, 0.7835, 0.655], ["O", 0.0575, 0.5186, 0.7786], ["Hf", 0.5976, 0.0345, 0.6113], ["Hf", 0.0821, 0.4047, 0.5458], ["O", 0.3934, 0.8565, 0.9822], ["O", 0.4856, 0.2507, 0.5322], ["O", 0.8293, 0.1994, 0.6216], ["O", 0.3977, 0.6315, 0.8044], ["O", 0.2293, 0.8158, 0.8048], ["O", 0.2046, 0.2048, 0.7146], ["Hf", 0.1996, 0.6233, 0.8059], ["O", 0.4604, 0.9093, 0.7333], ["O", 0.5058, 0.9948, 0.9111], ["O", 0.63, 0.4228, 0.8534], ["Hf", 0.4571, 0.4566, 0.8244], ["O", 0.9657, 0.0077, 0.5691], ["Hf", 0.3286, 0.2225, 0.7642], ["O", 0.0582, 0.0299, 0.7846], ["O", 0.0008, 0.4694, 0.4923], ["O", 0.2381, 0.509, 0.9483], ["Hf", 0.3836, 0.0885, 0.5185], ["O", 0.1296, 0.1133, 0.4512], ["O", 0.1614, 0.8295, 0.5905], ["O", 0.0147, 0.2394, 0.5434], ["Al", 0.7196, 0.7444, 0.8317], ["O", 0.3267, 0.0608, 0.7948], ["O", 0.9546, 0.8235, 0.653], ["Hf", 0.4566, 0.8181, 0.9058], ["O", 0.6157, 0.1722, 0.873], ["O", 0.496, 0.4495, 0.6704], ["O", 0.5594, 0.2183, 0.615], ["O", 0.1288, 0.624, 0.4473], ["O", 0.4307, 0.8954, 0.8439], ["O", 0.8282, 0.1571, 0.8167], ["O", 0.6945, 0.245, 0.7377], ["Hf", 0.7495, 0.4422, 0.7421], ["Hf", 0.1192, 0.7671, 0.6993], ["O", 0.8824, 0.3625, 0.9852], ["O", 0.7162, 0.5071, 0.9535], ["Hf", 0.6099, 0.0307, 0.7358], ["O", 0.737, 0.6006, 0.7007], ["O", 0.7725, 0.6182, 0.7815], ["O", 0.7252, 0.3713, 0.674], ["Al", 0.666, 0.6971, 0.7441], ["O", 0.0471, 0.2007, 0.9555], ["Hf", 0.0013, 0.1696, 0.6019], ["O", 0.5991, 0.7385, 0.8746], ["O", 0.1373, 0.2766, 0.7884], ["O", 0.4518, 0.9431, 0.644], ["Al", 0.3806, 0.361, 0.5095], ["O", 0.3136, 0.2363, 0.4785], ["O", 0.7436, 0.8288, 0.4926], ["O", 0.4585, 0.4719, 0.4827], ["O", 0.9658, 0.9644, 0.486], ["Hf", 0.3619, 0.5413, 0.7077], ["O", 0.2278, 0.6588, 0.7391], ["Hf", 0.4236, 0.8066, 0.7874], ["O", 0.6925, 0.0767, 0.5538], ["Hf", 0.2828, 0.9616, 0.6099], ["Al", 0.302, 0.5517, 0.8998], ["O", 0.7387, 0.0343, 0.9513], ["Hf", 0.9828, 0.2524, 0.8254], ["Hf", 0.5616, 0.2754, 0.6782], ["O", 0.6114, 0.787, 0.7899], ["O", 0.9471, 0.7837, 0.5473], ["Hf", 0.6752, 0.5268, 0.6372], ["O", 0.2858, 0.0992, 0.8767], ["O", 0.6103, 0.126, 0.4502], ["O", 0.6542, 0.0928, 0.6733], ["O", 0.0553, 0.127, 0.8616], ["O", 0.9374, 0.3369, 0.7171], ["O", 0.2857, 0.7186, 0.8986], ["O", 0.5964, 0.6986, 0.6391], ["Hf", 0.1389, 0.0864, 0.9174], ["O", 0.2281, 0.0252, 0.5448], ["O", 0.9923, 0.8075, 0.7409], ["Hf", 0.4573, 0.085, 0.85], ["O", 0.0651, 0.6617, 0.8521], ["O", 0.3318, 0.6917, 0.6666], ["O", 0.7917, 0.6243, 0.8663], ["O", 0.5853, 0.0854, 0.7963], ["O", 0.8907, 0.8753, 0.9839], ["O", 0.3229, 0.4173, 0.7574], ["Hf", 0.4783, 0.7896, 0.6789], ["Hf", 0.6766, 0.2547, 0.8151], ["O", 0.2118, 0.4438, 0.6824], ["O", 0.8327, 0.8542, 0.822], ["O", 0.7332, 0.2848, 0.4956], ["O", 0.1001, 0.5598, 0.5857], ["O", 0.2346, 0.0118, 0.9625], ["O", 0.0664, 0.6226, 0.6628], ["O", 0.0514, 0.7269, 0.9478], ["O", 0.7328, 0.8947, 0.6042], ["O", 0.8052, 0.0344, 0.7323], ["O", 0.384, 0.3616, 0.9885], ["O", 0.8276, 0.6341, 0.6187], ["O", 0.9735, 0.3994, 0.862], ["Al", 0.6185, 0.1073, 0.9262], ["O", 0.6691, 0.4332, 0.5827], ["Hf", 0.9185, 0.5413, 0.8289], ["Hf", 0.0966, 0.899, 0.5302], ["Hf", 0.836, 0.1904, 0.6887], ["O", 0.5543, 0.2145, 0.9596], ["O", 0.2637, 0.4908, 0.8479], ["O", 0.1914, 0.1109, 0.6251], ["Hf", 0.908, 0.9388, 0.774], ["Al", 0.1188, 0.4846, 0.6379], ["O", 0.675, 0.8371, 0.7077], ["Al", 0.1516, 0.0871, 0.6813], ["O", 0.5868, 0.4332, 0.7716], ["O", 0.4581, 0.5255, 0.8899], ["O", 0.5027, 0.6627, 0.7285]]}, "structure_after_r2scan": {"lattice_angstrom": [[10.88, 0.0, 0.0], [0.0, 10.88, 0.0], [0.0, 0.0, 30.925]], "sites_fractional": [["Si", 0.0054, 0.0279, 0.4378], ["Si", 0.2219, 0.2206, 0.4322], ["Si", 0.0186, 0.5247, 0.4437], ["Si", 0.2074, 0.7503, 0.4412], ["Si", 0.5089, 0.0268, 0.4318], ["Si", 0.7061, 0.2432, 0.4445], ["Si", 0.5139, 0.5416, 0.4412], ["Si", 0.7146, 0.7521, 0.4474], ["Si", 0.1186, 0.3814, 0.3975], ["Si", 0.3683, 0.1278, 0.3883], ["Si", 0.1079, 0.8824, 0.3936], ["Si", 0.3679, 0.6457, 0.3998], ["Si", 0.6155, 0.3892, 0.3983], ["Si", 0.861, 0.142, 0.4001], ["Si", 0.6219, 0.8785, 0.3953], ["Si", 0.8662, 0.6344, 0.4041], ["Si", 0.9967, 0.2521, 0.353], ["Si", 0.2448, 0.9942, 0.3496], ["Si", 0.9908, 0.7459, 0.3527], ["Si", 0.2529, 0.5044, 0.3542], ["Si", 0.5018, 0.2578, 0.3509], ["Si", 0.7522, 0.004, 0.3531], ["Si", 0.4979, 0.7526, 0.3517], ["Si", 0.7523, 0.5039, 0.3546], ["Si", 0.125, 0.125, 0.3078], ["Si", 0.375, 0.375, 0.3078], ["Si", 0.125, 0.625, 0.3078], ["Si", 0.375, 0.875, 0.3078], ["Si", 0.625, 0.125, 0.3078], ["Si", 0.875, 0.375, 0.3078], ["Si", 0.625, 0.625, 0.3078], ["Si", 0.875, 0.875, 0.3078], ["Si", 0.0, 0.0, 0.2639], ["Si", 0.25, 0.25, 0.2639], ["Si", 0.0, 0.5, 0.2639], ["Si", 0.25, 0.75, 0.2639], ["Si", 0.5, 0.0, 0.2639], ["Si", 0.75, 0.25, 0.2639], ["Si", 0.5, 0.5, 0.2639], ["Si", 0.75, 0.75, 0.2639], ["Si", 0.125, 0.375, 0.2199], ["Si", 0.375, 0.125, 0.2199], ["Si", 0.125, 0.875, 0.2199], ["Si", 0.375, 0.625, 0.2199], ["Si", 0.625, 0.375, 0.2199], ["Si", 0.875, 0.125, 0.2199], ["Si", 0.625, 0.875, 0.2199], ["Si", 0.875, 0.625, 0.2199], ["Si", 0.0, 0.25, 0.1759], ["Si", 0.25, 0.0, 0.1759], ["Si", 0.0, 0.75, 0.1759], ["Si", 0.25, 0.5, 0.1759], ["Si", 0.5, 0.25, 0.1759], ["Si", 0.75, 0.0, 0.1759], ["Si", 0.5, 0.75, 0.1759], ["Si", 0.75, 0.5, 0.1759], ["Si", 0.125, 0.125, 0.1319], ["Si", 0.375, 0.375, 0.1319], ["Si", 0.125, 0.625, 0.1319], ["Si", 0.375, 0.875, 0.1319], ["Si", 0.625, 0.125, 0.1319], ["Si", 0.875, 0.375, 0.1319], ["Si", 0.625, 0.625, 0.1319], ["Si", 0.875, 0.875, 0.1319], ["Si", 0.0067, 0.9958, 0.0872], ["Si", 0.2526, 0.2437, 0.0873], ["Si", 0.0046, 0.4988, 0.086], ["Si", 0.2546, 0.7412, 0.0877], ["Si", 0.5108, 0.9929, 0.0882], ["Si", 0.7533, 0.2439, 0.0883], ["Si", 0.5051, 0.4968, 0.0879], ["Si", 0.7558, 0.7429, 0.086], ["Si", 0.1285, 0.369, 0.0421], ["Si", 0.3862, 0.1166, 0.0456], ["Si", 0.1316, 0.8642, 0.0435], ["Si", 0.3775, 0.6133, 0.0422], ["Si", 0.6309, 0.3702, 0.0449], ["Si", 0.8782, 0.119, 0.0437], ["Si", 0.6351, 0.8691, 0.0409], ["Si", 0.8817, 0.6211, 0.0388], ["Si", 0.9828, 0.2614, 0.0003], ["Si", 0.2923, 0.9603, 0.0058], ["Si", 0.9898, 0.7687, 0.9951], ["Si", 0.276, 0.4653, 0.9974], ["Si", 0.4884, 0.2625, 0.0025], ["Si", 0.781, 0.9773, 0.9969], ["Si", 0.4927, 0.7515, 0.0004], ["Si", 0.7757, 0.4657, 0.9991], ["O", 0.4293, 0.0292, 0.5717], ["Hf", 0.9961, 0.7216, 0.6035], ["Hf", 0.6466, 0.2788, 0.5522], ["O", 0.1982, 0.8216, 0.4883], ["Hf", 0.8041, 0.9393, 0.54], ["Hf", 0.6324, 0.5598, 0.9008], ["O", 0.2451, 0.4053, 0.5404], ["O", 0.187, 0.9356, 0.6793], ["O", 0.4496, 0.1818, 0.7206], ["Al", 0.1115, 0.7542, 0.8992], ["Hf", 0.0938, 0.3821, 0.7356], ["O", 0.0439, 0.3597, 0.6167], ["O", 0.5343, 0.7055, 0.9511], ["O", 0.4329, 0.9851, 0.4758], ["O", 0.821, 0.3861, 0.798], ["O", 0.427, 0.2713, 0.8197], ["O", 0.9817, 0.1186, 0.6752], ["O", 0.6176, 0.6404, 0.4588], ["O", 0.109, 0.9129, 0.8878], ["Hf", 0.171, 0.9901, 0.829], ["Hf", 0.7618, 0.7929, 0.6527], ["O", 0.0471, 0.524, 0.7785], ["Hf", 0.5834, 0.0445, 0.6095], ["Hf", 0.0707, 0.4148, 0.5462], ["O", 0.3893, 0.8564, 0.9832], ["O", 0.472, 0.26, 0.5312], ["O", 0.8174, 0.2037, 0.6223], ["O", 0.3876, 0.6324, 0.8043], ["O", 0.2177, 0.8188, 0.8066], ["O", 0.1914, 0.2117, 0.7147], ["Hf", 0.1903, 0.6256, 0.8068], ["O", 0.4419, 0.9125, 0.7312], ["O", 0.5015, 0.9911, 0.9097], ["O", 0.6193, 0.4213, 0.8536], ["Hf", 0.4478, 0.458, 0.8253], ["O", 0.9529, 0.0174, 0.5685], ["Hf", 0.3166, 0.2273, 0.7645], ["O", 0.043, 0.0416, 0.7878], ["O", 0.9907, 0.4756, 0.4924], ["O", 0.2329, 0.5078, 0.9496], ["Hf", 0.3677, 0.0998, 0.5168], ["O", 0.1244, 0.1168, 0.4509], ["O", 0.1502, 0.8384, 0.5902], ["O", 0.004, 0.2494, 0.5443], ["Al", 0.7092, 0.739, 0.8289], ["O", 0.3122, 0.0652, 0.7947], ["O", 0.9394, 0.8341, 0.653], ["Hf", 0.4503, 0.8155, 0.9038], ["O", 0.6095, 0.1687, 0.872], ["O", 0.4789, 0.4536, 0.6707], ["O", 0.5454, 0.2273, 0.6142], ["O", 0.1291, 0.625, 0.45], ["O", 0.4215, 0.8956, 0.8422], ["O", 0.8192, 0.1498, 0.8139], ["O", 0.682, 0.2505, 0.7383], ["Hf", 0.738, 0.4457, 0.7425], ["Hf", 0.101, 0.7791, 0.7017], ["O", 0.8796, 0.3634, 0.9854], ["O", 0.7111, 0.5069, 0.9538], ["Hf", 0.5907, 0.0328, 0.7339], ["O", 0.7231, 0.6033, 0.7008], ["O", 0.7549, 0.6239, 0.7816], ["O", 0.7106, 0.3761, 0.674], ["Al", 0.6513, 0.702, 0.7426], ["O", 0.0401, 0.1963, 0.9575], ["Hf", 0.9894, 0.1776, 0.602], ["O", 0.5873, 0.7317, 0.8712], ["O", 0.1256, 0.2812, 0.7886], ["O", 0.4388, 0.9461, 0.6419], ["Al", 0.3679, 0.3711, 0.5084], ["O", 0.302, 0.2474, 0.4773], ["O", 0.7373, 0.8347, 0.4915], ["O", 0.4505, 0.4811, 0.4832], ["O", 0.9573, 0.9729, 0.4853], ["Hf", 0.3477, 0.5467, 0.7076], ["O", 0.219, 0.6736, 0.7401], ["Hf", 0.41, 0.8062, 0.7851], ["O", 0.6809, 0.0877, 0.5533], ["Hf", 0.2695, 0.9722, 0.6084], ["Al", 0.2941, 0.5509, 0.9008], ["O", 0.7335, 0.0328, 0.9514], ["Hf", 0.9748, 0.2469, 0.8251], ["Hf", 0.5469, 0.2823, 0.677], ["O", 0.5992, 0.7954, 0.7879], ["O", 0.9354, 0.794, 0.548], ["Hf", 0.6678, 0.5324, 0.6363], ["O", 0.2771, 0.0966, 0.8765], ["O", 0.6073, 0.129, 0.4506], ["O", 0.6382, 0.0991, 0.6725], ["O", 0.0485, 0.1318, 0.8638], ["O", 0.9209, 0.3432, 0.7185], ["O", 0.2778, 0.7179, 0.8983], ["O", 0.5847, 0.7008, 0.6377], ["Hf", 0.1314, 0.0836, 0.9193], ["O", 0.214, 0.0344, 0.5446], ["O", 0.9783, 0.8281, 0.7431], ["Hf", 0.4483, 0.0838, 0.8498], ["O", 0.057, 0.661, 0.8536], ["O", 0.3205, 0.6905, 0.6649], ["O", 0.7833, 0.6212, 0.866], ["O", 0.5716, 0.0876, 0.7946], ["O", 0.8898, 0.8784, 0.9843], ["O", 0.3071, 0.4225, 0.7575], ["Hf", 0.464, 0.7919, 0.6764], ["Hf", 0.666, 0.2544, 0.8139], ["O", 0.1935, 0.4534, 0.6833], ["O", 0.8192, 0.8552, 0.8229], ["O", 0.7251, 0.2929, 0.4943], ["O", 0.0864, 0.5692, 0.5867], ["O", 0.2398, 0.0193, 0.9622], ["O", 0.0519, 0.6348, 0.664], ["O", 0.0469, 0.726, 0.9492], ["O", 0.717, 0.902, 0.6024], ["O", 0.7859, 0.0361, 0.7318], ["O", 0.3822, 0.3616, 0.9885], ["O", 0.818, 0.6408, 0.6191], ["O", 0.9668, 0.3955, 0.8618], ["Al", 0.6129, 0.1042, 0.9257], ["O", 0.6628, 0.4377, 0.5825], ["Hf", 0.9123, 0.5377, 0.8306], ["Hf", 0.086, 0.9066, 0.5289], ["Hf", 0.8206, 0.1941, 0.6887], ["O", 0.5488, 0.2121, 0.9588], ["O", 0.255, 0.492, 0.8486], ["O", 0.1762, 0.1186, 0.6256], ["Hf", 0.8871, 0.9567, 0.778], ["Al", 0.1009, 0.4954, 0.639], ["O", 0.6562, 0.8409, 0.705], ["Al", 0.1376, 0.0932, 0.6818], ["O", 0.5747, 0.4353, 0.772], ["O", 0.4499, 0.5256, 0.8907], ["O", 0.488, 0.6688, 0.7282]]}, "definitions": "The barrier for holes is the channel's valence edge less the insulator's, and that for electrons is the insulator's conduction edge less the channel's. By our own rule, the glass's valence edge passes over one filled level for every 20 anions, which in oxides usually puts it 0.2 to 0.7 eV under the highest, and with nitrogen can put it further. Its conduction edge passes over up to as many empty levels that are spread over fewer than ten atoms.", "run_times": ["r²SCAN and HSE06 on the channel's crystal in our DFT code (8 atoms): 26 s on 16 vCPUs (Intel Xeon).", "melt, quench and vibrations of the glass with PET-MAD, 6 runs (116 atoms): 1,861 to 2,797 s each on 4 vCPUs (AMD EPYC).", "r²SCAN relaxation of the glass in our DFT code, 6 runs (116 atoms): 190 to 754 s each on 16 vCPUs (AMD EPYC, Intel Xeon).", "levels of the glass in our DFT code, once with HSE06 and twice with dielectric-dependent PBE0, 6 runs (116 atoms): 586 to 992 s each on 16 vCPUs (AMD EPYC, Intel Xeon).", "melt and quench of the insulator on the channel with PET-MAD, 10 runs (220 atoms): 647 to 1,498 s each on 16 vCPUs (AMD EPYC, Intel Xeon).", "r²SCAN relaxation of the stack in our DFT code, 10 runs (220 atoms): 122 to 274 s each on 16 vCPUs (AMD EPYC, Intel Xeon)."]}